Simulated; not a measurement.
{"formula": "Ca4LaO(BO3)3", "space_group": "Cm", "property": "the elastic constants, and the bulk, shear and Young's moduli", "method": {"name": "small strains, starting from the crystal as relaxed in revPBE+D3", "program": "our DFT code", "run_in": "revPBE+D3", "as_run": ["Our DFT code strained the relaxed crystal, in revPBE+D3."], "in_general": "The cell is strained slightly along each independent direction, its atoms are relaxed, and the elastic constants are read from the stresses, in the ground state's own method and magnetic order. The moduli are Hill's means for a dense polycrystal at 0 K. They say how a perfect crystal gives at first, and nothing of when it yields or breaks. Our DFT code, VASP or ABINIT gives the forces and stresses, and our own scripts fit the constants to them. Outside our DFT code they also relax the atoms, and they correct VASP's stress for its cutoff."}, "notes": ["Our DFT code strained the relaxed crystal, in revPBE+D3."], "structure": {"cell": {"a": 8.15, "b": 16.102, "c": 3.626, "beta": 101.29}, "sites": [["Ca", "4b", 0, 0.1142, 0], ["Ca", "4b", 0.128, 0.318, 0.3355], ["La", "2a", 0.3539, 0, 0.6638], ["B", "2a", 0.7403, 0, 0.3761], ["B", "4b", 0.3131, 0.1957, 0.7577], ["O", "2a", 0.1738, 0, 0.0813], ["O", "2a", 0.5666, 0, 0.275], ["O", "4b", 0.1588, 0.1694, 0.5583], ["O", "4b", 0.324, 0.2703, 0.95], ["O", "4b", 0.3254, 0.425, 0.4259], ["O", "4b", 0.4558, 0.1477, 0.7605]], "relaxed_in": "revPBE+D3", "starting_structure": "a measured one from the Crystallography Open Database"}, "values": {"bulk_modulus_in_GPa": 95, "shear_modulus_in_GPa": 38, "Young's_modulus_in_GPa": 101}, "notes_on_the_results": {"notes": ["Elastic constants in GPa (atoms relaxed under strains of about 1%, x along a and y in the plane of a and b): C₁₁ = 148, C₁₂ = 62.7, C₁₃ = 79.2, C₂₂ = 154, C₂₃ = 62.0, C₃₃ = 148, C₄₄ = 29.6, C₅₅ = 37.7, C₆₆ = 45.3, C₁₅ = −0.9, C₂₅ = 0.5, C₃₅ = 5.1, C₄₆ = 5.4.", "A polycrystal, by Hill's mean: bulk modulus 95.3 GPa, shear modulus 38.1 GPa, Young's modulus 101 GPa, Poisson's ratio 0.32."]}, "run_times": {"this_calculation": ["Our DFT code, revPBE+D3 relaxation in a fixed cell for the elastic constants, 9 runs (18 atoms, 81 k-points): from 10 s (6 steps) to 19 s (5 steps) on 16 vCPUs (AMD EPYC), summing to 2.0 min."]}}